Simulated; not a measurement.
{"reaction": "[SnF₅(OH)]²⁻ + HF ⇌ [SnF₆]²⁻ + H₂O", "what": "Exchange of hydroxide, oxide or water for HF, to give Sn(IV) with 6 × fluoride, at a net charge of −2", "ligand": {"name": "fluoride", "as_a_neutral_molecule": "HF", "SMILES_without_its_movable_protons,_and_with_its_donors_numbered": "[F-:1]"}, "about": "An equilibrium in water at 25 °C and infinite dilution, of the sort that decides what wet etches, cleans and polishes dissolve and keep in solution. A complex here has one central atom, and is given in its lowest form found, with whatever number of bound waters that has. Ions and ligands are crossed to fill series, so many of these species would really precipitate, polymerise or react further, or form too slowly to be seen, and none of that is considered.", "series": ["Exchange of hydroxide, oxide or water for HF, to give M(IV) with 6 × fluoride, at a net charge of −2", "Exchange of hydroxide, oxide or water for L, with a charge of 0, to give Sn(IV) with 6 × L, at a net charge of −2", "Exchange of hydroxide, oxide or water for HF, to give Sn(IV) with n × fluoride, at a net charge of −2", "Exchange of hydroxide, oxide or water for HF, to give Sn(IV) with 6 × fluoride, at a net charge of q"], "method": {"solvent": "There are two models of the water, both inside a continuum. The fuller one gives each solute 12 explicit outer waters, beyond any that are bound to its centre. The other has no outer waters. The continuum has no hydrogen bonds, and hydrates small or highly charged ions too weakly, so without outer waters a reaction that neutralises charge is often too favourable by many powers of ten.", "structures": "The learned potential OrbMol-v2, with a cheap continuum and corrections from DFT, searched the number of bound waters, the donors, the protons' places, the shape and the conformation. The lowest forms were then relaxed in B3LYP-D4 by PySCF, in C-PCM water with SMD's radii, with def2-SVP on H to F, def2-TZVP on heavier atoms (less the main groups' f functions), and diffuse functions on N, chalcogens and halogens. They were ranked by their free energy in ωB97M-V, the main method, less 8 kJ/mol for each bound water, which is our estimate of its gain from outer waters. The lowest was given outer waters, as were any close second and any likely form with one or two more bound waters, which may last only among outer ones. The lowest of those was then taken, by that method and the potential's vibrations, or by DFT's own where those were in doubt. It's used in every method. The model with no outer waters uses the form from which that cluster was begun, which needn't be its own lowest. Except under its clusters, a species is described below as it is with no outer waters.", "outer_waters": "The learned potential searched about 250 arrangements of the outer waters on that form, and B3LYP-D4 relaxed the whole of the likeliest cluster in which the solute keeps its protons and ligands. Its vibrations are from one-sided differences of DFT's forces, less the potential's estimate of their anharmonic error. A solute X has the chemical potential of X(H₂O)₁₂, less that of (H₂O)₁₂ at a twelfth of the liquid's concentration. One minimum so stands for the liquid's many arrangements. Bound waters may come off as it relaxes, which leaves more than 12 outer ones, and those further ones are subtracted at water's own chemical potential. The solute's conformation isn't searched again among the waters, so it may keep an inner hydrogen bond that they would really open. A free ligand, or an ion with only water's ligands, usually has the mean of two or three independent searches. Any CCSD(T) value with outer waters is ωB97M-V's, plus what CCSD(T) changes in the reaction without them, in which each proton is for this counted as H₃O⁺ less H₂O. There is none if a species has another form among the waters.", "free_energies": "All methods share the terms for nuclear motion: a rigid rotor with B3LYP-D4's unscaled harmonic vibrations, from differences of its forces, with Grimme's free-rotor entropy for modes under about 100 cm⁻¹. Small imaginary wavenumbers, which waters' nearly free turns often give, count as real. The terms include the spin's multiplicity and the symmetry number, which for a complex and its clusters is that of its donors on the nearest ideal polyhedron, halved if it's chiral and its ligand isn't. A linear complex has the whole molecule's, if that is larger. Other forms, conformers and orbital degeneracy aren't counted. Solutes are at 1 mol/L, and water is the pure liquid.", "energies": "Final energies are single points by PySCF, in the def2-TZVPD basis with density fitting, in SMD's continuum of water at 25 °C, with SMD18's radii for Br and I and at least 2 Å for each metal. Elements past Kr have def2's scalar-relativistic core potentials, and there is no other relativity, no spin–orbit coupling and no counterpoise correction. The second continuum is C-PCM, with 1.2 times the van der Waals radii (1.32 Å for H, and at least 2.4 Å for metals) and no surface tensions. The values in a vacuum are on the same structures. There most ions with two or more negative charges don't bind their last electrons, which only the basis holds in. CCSD(T) is a composite estimate of its basis limit in a vacuum, with ωB97M-V's solvation energy added: Hartree–Fock in quadruple zeta, MP2's correlation extrapolated from triple and quadruple zeta (both by PySCF), and Psi4's DLPNO-CCSD(T) less its local MP2 in triple zeta, with its normal cut-offs, but for a tight one on pairs and looser ones on triples. The bases are jun-cc-pV(n+d)Z for H, B to F and Al to Cl, cc-pwCVnZ for the d block, and aug-cc-pwCVnZ less its highest diffuse shell for the heavier p block, with core potentials from Cu on. The d block's outer cores and the heavier p block's d shells are correlated, and other cores are frozen. On 14 small reactions of ours, the local approximation was 0.014 eV (0.6% of their mean size) from canonical CCSD(T) on average, and at most 0.04 eV (3%), and bound every complex a little too weakly. ωB97M-V was repeated in def2-QZVPPD, as a check of the basis. Psi4 repeated ωB97M-V as a second code, with PCMSolver's IEF-PCM on the same spheres, in the median of five tilings. It began from PySCF's orbitals in a small basis, and took from PySCF SMD's surface tensions and any core potentials' integrals.", "water": "With outer waters, a water molecule's chemical potential is the step from (H₂O)₁₂ to (H₂O)₁₃, by the means of about 16 searches of each. Without them, it's that of one molecule in the continuum, at 55.34 mol/L.", "properties": "Charges, spins and Wiberg's bond orders are of ωB97M-V's orbitals in SMD, in intrinsic atomic orbitals that are built on the free atoms' Hartree–Fock orbitals. The frontier levels are that calculation's too, where the lowest empty one is often a diffuse state, and the dipole is about the centre of mass.", "tests": "Of 464 species that were searched again with twice the starts, 13 came out over 14 kJ/mol lower with outer waters, which is 2.5 powers of ten in a constant, and 13 as much higher. The largest fall was 25 kJ/mol. Of 925 searches of outer waters on ions that had several, 1 ended over 25 kJ/mol above their middle one, or the lower of two. Such a stray is left out, but wouldn't be noticed in a complex with a ligand, which nearly always has only one. In 189 reactions with no outer waters, ωB97M-V/def2-QZVPPD was 2.9 kJ/mol from the main method on average (4.2% of their free energies' mean size). In 189 reactions with no outer waters, ωB97M-V by Psi4 was 0.9 kJ/mol from the main method on average (1.3% of their free energies' mean size).", "runs": "The runs below include those on rival forms, whose warnings needn't apply to the forms that are used."}, "results": [{"model": "with 12 outer waters", "equation": "[SnF₅(OH)]²⁻ + HF ⇌ [SnF₆]²⁻ + H₂O", "known_error": "We found too few measured constants of this sort to check it. As a rough guide, this is the check of our binding constants. Against 553 binding constants that were measured, or follow from measured constants, ωB97M-V's values with 12 outer waters were 2.5 powers of ten off on average (50% of their mean size), with a mean error of +1.8.", "scatter": "Independent searches of one solute's outer waters scatter by about 6 kJ/mol, which here is a standard deviation of about 1.5 in the value.", "log₁₀ K of exchange": {"ωB97M-V": 2.9, "PBE0-D3(BJ)": 1.9, "r²SCAN-D4": 1.4, "CCSD(T)": 2.8}, "agreement": "The 4 methods agree in sign, and span 1.5, or 52% of ωB97M-V's value. They share the structures and the model of the water, whose errors aren't in that spread."}, {"model": "with no outer waters", "equation": "[SnF₅(OH)]²⁻ + HF ⇌ [SnF₆]²⁻ + H₂O", "known_error": "We found too few measured constants of this sort to check it. As a rough guide, this is the check of our binding constants. Against 553 binding constants that were measured, or follow from measured constants, ωB97M-V's values with no outer waters were 9.3 powers of ten off on average (185% of their mean size), with a mean error of +9.3.", "log₁₀ K of exchange": {"ωB97M-V": 7.7, "PBE0-D3(BJ)": 7.7, "r²SCAN-D4": 8.1, "LC-ωPBE-D3(BJ)": 8.1, "CCSD(T)": 7.6}, "agreement": "The 5 methods agree in sign, and span 0.5, or 6% of ωB97M-V's value. They share the structures and the model of the water, whose errors aren't in that spread.", "in_another_continuum": {"ωB97M-V in C-PCM": 8.2}, "repeats": {"ωB97M-V": 7.71, "ωB97M-V/def2-QZVPPD": 7.86, "ωB97M-V by Psi4": 7.68}}], "free_energy's_parts_kJ_per_mol": {"ωB97M-V energy in a vacuum": -72.9, "ωB97M-V SMD solvation": 12.0, "B3LYP-D4 nuclear motion, with spin and symmetry": 16.8, "total with no outer waters": -44.0, "ωB97M-V change to the model with outer waters": 27.3, "total with 12 outer waters": -16.8}, "species": [{"species": "[SnF₅(OH)]²⁻", "spin": "singlet", "coordination_number": 6, "shape": "octahedral", "opposite_each_other": ["F and F", "F and F", "F and OH"], "bonds_to_the_centre": [{"donor": "F", "B3LYP-D4_lengths_Å": [2.016, 2.018, 2.024, 2.024, 2.024], "ωB97M-V_bond_orders": [0.46, 0.45, 0.44, 0.44, 0.44]}, {"donor": "OH", "B3LYP-D4_lengths_Å": [2.031], "ωB97M-V_bond_orders": [0.58]}], "ωB97M-V_charges_e": {"Sn": 2.1, "F, on average": -0.7, "OH": -0.6}, "most_positive_proton": {"on": "O", "ωB97M-V_charge_e": 0.387, "B3LYP-D4_bond_length_Å": 0.97}, "ωB97M-V_levels_eV": {"highest filled": -10.761, "lowest empty": 0.548}, "ωB97M-V_dipole_D": 2.64, "ωB97M-V_SMD_solvation_energy_kJ_per_mol": -845.0, "CCSD_T1_diagnostic": 0.0149, "B3LYP-D4_zero_point_energy_kJ_per_mol": 55.9, "symmetry_number": 4, "searched": {"relaxations by the learned potential": 352, "constitutions ranked by DFT": 3, "forms that DFT began to relax": 3}, "its_clusters_with_outer_waters": [{"hydrogen_bonds_given_to_the_outer_waters": 1, "hydrogen_bonds_taken_from_them": 7, "ωB97M-V_charge_on_them_e": -0.36, "B3LYP-D4_bonds_to_the_centre_Å": {"F": [2.011, 2.019, 2.021, 2.023, 2.042], "OH": [2.002]}, "ωB97M-V_chemical_potential_less_that_with_no_outer_waters_kJ_per_mol": -20.3}]}, {"species": "HF", "spin": "singlet", "most_positive_proton": {"on": "F", "ωB97M-V_charge_e": 0.511, "B3LYP-D4_bond_length_Å": 0.936}, "ωB97M-V_most_negative_donor's_charge_e": -0.51, "ωB97M-V_levels_eV": {"highest filled": -14.327, "lowest empty": 2.126}, "ωB97M-V_dipole_D": 2.17, "ωB97M-V_SMD_solvation_energy_kJ_per_mol": -17.9, "CCSD_T1_diagnostic": 0.01, "B3LYP-D4_zero_point_energy_kJ_per_mol": 23.4, "symmetry_number": 1, "searched": {"relaxations by the learned potential": 88, "constitutions ranked by DFT": 1, "forms that DFT began to relax": 1}, "its_clusters_with_outer_waters": [{"hydrogen_bonds_given_to_the_outer_waters": 1, "hydrogen_bonds_taken_from_them": 2, "ωB97M-V_charge_on_them_e": 0.17, "ωB97M-V_chemical_potential_less_that_with_no_outer_waters_kJ_per_mol": -12.1}, {"hydrogen_bonds_given_to_the_outer_waters": 1, "hydrogen_bonds_taken_from_them": 1, "ωB97M-V_charge_on_them_e": 0.16, "ωB97M-V_chemical_potential_less_that_with_no_outer_waters_kJ_per_mol": -9.1}, {"hydrogen_bonds_given_to_the_outer_waters": 1, "hydrogen_bonds_taken_from_them": 2, "ωB97M-V_charge_on_them_e": 0.17, "ωB97M-V_chemical_potential_less_that_with_no_outer_waters_kJ_per_mol": -8.6}]}, {"species": "[SnF₆]²⁻", "spin": "singlet", "coordination_number": 6, "shape": "octahedral", "bonds_to_the_centre": [{"donor": "F", "B3LYP-D4_lengths_Å": [2.006, 2.006, 2.006, 2.007, 2.007, 2.007], "ωB97M-V_bond_orders": [0.46, 0.46, 0.46, 0.46, 0.46, 0.46]}], "ωB97M-V_charges_e": {"Sn": 2.15, "F, on average": -0.69}, "ωB97M-V_levels_eV": {"highest filled": -12.109, "lowest empty": 0.541}, "ωB97M-V_dipole_D": 0.01, "ωB97M-V_SMD_solvation_energy_kJ_per_mol": -820.1, "CCSD_T1_diagnostic": 0.0148, "B3LYP-D4_zero_point_energy_kJ_per_mol": 27.9, "B3LYP-D4_symmetric_stretch_of_the_bonds_to_the_centre_cm⁻¹": 528, "symmetry_number": 24, "searched": {"relaxations by the learned potential": 352, "constitutions ranked by DFT": 2, "forms that DFT began to relax": 2}, "B3LYP-D4_harmonic_wavenumbers_cm⁻¹": "132 137 139 211 212 214 218 219 222 441 441 517 517 518 528", "B3LYP-D4_atoms_Å": "Sn 0.000 0.000 0.000; F 1.106 0.737 -1.503; F -0.477 -1.586 -1.133; F 0.476 1.586 1.132; F -1.107 -0.738 1.502; F -1.604 0.980 -0.701; F 1.604 -0.982 0.701", "its_clusters_with_outer_waters": [{"hydrogen_bonds_given_to_the_outer_waters": 0, "hydrogen_bonds_taken_from_them": 9, "ωB97M-V_charge_on_them_e": -0.39, "B3LYP-D4_bonds_to_the_centre_Å": {"F": [1.995, 1.998, 1.998, 2.01, 2.011, 2.015]}, "ωB97M-V_chemical_potential_less_that_with_no_outer_waters_kJ_per_mol": -12.0}], "the_first_cluster's_B3LYP-D4_atoms_Å": "Sn 0.000 0.000 0.000; F 0.515 1.409 -1.319; F 0.037 -1.402 -1.422; F -0.068 1.376 1.463; F -0.442 -1.426 1.347; F -1.931 0.339 -0.372; F 1.951 -0.324 0.383; O -2.315 -2.916 -1.473; H -1.465 -2.433 -1.504; H -2.547 -2.932 -0.514; O 1.314 1.553 3.891; H 0.725 0.989 4.439; H 0.856 1.596 3.029; O -3.880 -0.240 1.493; H -3.319 0.000 0.729; H -3.365 0.120 2.253; O -0.415 -0.321 5.082; H 0.035 -1.094 4.649; H -0.553 -0.567 6.009; O 2.450 0.860 -3.202; H 1.726 1.096 -2.586; H 2.933 0.146 -2.726; O -2.825 -2.811 1.278; H -3.355 -1.986 1.391; H -1.915 -2.482 1.414; O -4.169 -1.188 -2.562; H -3.510 -1.825 -2.190; H -4.692 -1.712 -3.186; O 0.894 -2.199 3.622; H 0.385 -2.043 2.800; H 1.723 -1.688 3.461; O 4.127 3.025 -3.447; H 3.525 2.248 -3.327; H 4.368 3.289 -2.547; O -2.172 0.959 3.336; H -1.501 1.200 2.669; H -1.659 0.449 4.002; O 3.632 -1.120 -1.628; H 3.091 -0.886 -0.845; H 4.544 -0.915 -1.371; O 2.989 -0.477 2.964; H 2.505 0.289 3.354; H 2.735 -0.445 2.021"}], "run_times": ["a search by a learned potential (OrbMol-v2, with a cheap continuum), with single points by B3LYP-D4 in C-PCM water in PySCF, 4 runs (2 to 8 atoms): 18 to 56 s each on 8 vCPUs (AMD EPYC, Intel Xeon).", "relaxation of the likeliest forms by B3LYP-D4 in C-PCM water, in PySCF, 4 runs (2 to 8 atoms): 16 to 71 s each on 4 vCPUs (AMD EPYC).", "a search by a learned potential (OrbMol-v2, with a cheap continuum), with single points and forces by B3LYP-D4 in C-PCM water in PySCF, 2 runs (7 to 8 atoms): 49 to 54 s each on 8 vCPUs (AMD EPYC, Intel Xeon).", "vibrations by B3LYP-D4 in C-PCM water, in PySCF, 4 runs (2 to 8 atoms): 5 to 157 s each on 4 vCPUs (AMD EPYC, Intel Xeon).", "def2-TZVPD single points in PySCF, in four functionals in SMD water, and in ωB97M-V also in C-PCM and a vacuum, 5 runs (2 to 8 atoms): 9 to 189 s each on 4 vCPUs (AMD EPYC, Intel Xeon).", "a search of outer waters by a learned potential (OrbMol-v2, with a cheap continuum), 5 runs (38 to 44 atoms): 368 to 809 s each on 32 vCPUs (AMD EPYC, Intel Xeon).", "relaxation with outer waters by B3LYP-D4 in C-PCM water, in PySCF, 5 runs (38 to 44 atoms): 313 to 1,161 s each on 16 vCPUs (AMD EPYC, Intel Xeon).", "vibrations with outer waters by B3LYP-D4 in C-PCM water, in PySCF, 5 runs (38 to 44 atoms): 856 to 1,920 s each on 32 vCPUs (AMD EPYC, Intel Xeon).", "def2-TZVPD single points in PySCF, in three functionals in SMD water, 2 runs (43 to 44 atoms): 775 to 900 s each on 16 vCPUs (AMD EPYC).", "def2-TZVPD single points in PySCF, in three functionals in SMD water, 3 runs (38 atoms): 551 to 857 s each on 8 vCPUs (AMD EPYC, Intel Xeon).", "ωB97M-V/def2-QZVPPD single point in SMD water, in PySCF, 4 runs (2 to 8 atoms): 7 to 95 s each on 4 vCPUs (AMD EPYC)."]}